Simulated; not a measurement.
{"formula": "Sr2NI", "space_group": "R-3m", "property": "lattice thermal conductivity", "of": {"temperature_K": 300}, "method": {"name": "the phonons' Boltzmann equation with three-phonon, four-phonon and isotope scattering, and wave-like tunnelling between branches, on forces from r²SCAN+rVV10", "program": "The DFT code, phono3py 4.13 and FourPhonon 1.3, with our own scripts for the force constants", "known_error": "In our test of r²SCAN near 300 K on 44 crystals that are bonded in three dimensions, it lay typically 13% above single crystals' measured values and 50% above polycrystals', and one in ten was off by a factor of 2."}, "notes": ["The conductivity is a mean over directions, for the perfect lattice as it is at 0 K, whether or not that survives to this temperature.", "The force constants were fitted to the forces in 108 randomly displaced supercells, with Born charges found by perturbation theory with r²SCAN.", "The strongest bonds set the cubic forces' share, which says little of a loosely held atom.", "The carriers' medians are weighted by the heat that each mode carries, and that of the free path needn't be the product of the other two. These medians follow whichever modes still carry the heat, so more scattering can raise them.", "Branches are counted from the lowest at each wavevector.", "The phonons' mesh has 3,969 wavevectors, and a listed mode's share of the heat is that of all its equivalent wavevectors together. The modes nearest Γ also stand for the longer waves that the mesh misses, so their shares, and those of the lowest frequencies, depend on the mesh.", "Tunnelling between branches is in the conductivity, and is left out of the shares of the heat and of the medians.", "Wavevectors q are in the reciprocal axes of the conventional cell.", "The values leave out spin–orbit coupling.", "The remaining notes are on the crystal's structure and ground state.", "The gap in r²SCAN+rVV10 is typically 20 to 30% too narrow, by our tests."], "structure": {"cell": {"a": 3.994, "c": 23.087}, "sites": [["Sr", "6c", 0, 0, 0.2765], ["N", "3a", 0, 0, 0], ["I", "3b", 0, 0, 0.5]], "relaxed_in": "r²SCAN+rVV10", "starting_structure": "a measured one from the Crystallography Open Database"}, "values": {"conductivity_W_per_m_K": 3.4, "conductivity_by_axis_W_per_m_K": {"a": 3.8, "b": 3.8, "c": 2.6}, "isotopically_pure_conductivity_W_per_m_K": 3.4, "conductivity_in_100_nm_grains_W_per_m_K": 2.7, "conductivity_by_axis_within_one_100_nm_grain_W_per_m_K": {"a": 3.0, "b": 3.0, "c": 1.9}, "frequency_below_which_heat_is_carried_in_100_nm_grains_cm-1": {"50%": 69, "90%": 134}, "percent_of_heat_by_the_lowest_three_branches_in_100_nm_grains": 62, "lattice_thermal_diffusivity_mm2_per_s": 2.3, "isochoric_heat_capacity_MJ_per_m3_K": 1.47, "heat_carriers": {"median_free_path_nm": 15, "median_speed_km_per_s": 2.1, "median_lifetime_ps": 7.2, "percent_of_heat_capacity_that_carries_half_the_heat": 3.9}, "frequency_below_which_heat_is_carried_cm-1": {"50%": 61, "90%": 123}, "percent_of_heat_by_frequency_cm-1": {"0 to 20": 14, "20 to 40": 17, "40 to 60": 19, "60 to 80": 22, "80 to 100": 12, "100 to 120": 7, "120 to 140": 3, "140 to 160": 1, "160 to 180": 1, "over 180": 5}, "percent_of_heat_by_branch": {"1": 24, "2": 21, "3": 24, "4": 8, "5": 9, "6": 2, "7 to 12": 12}, "modes_that_carry_the_most_heat": [{"branch": 3, "at": "q = (1/21, 0, 0)", "equivalent_wavevectors": 6, "frequency_cm-1": 20, "speed_km_per_s": 4.3, "lifetime_ps": 72, "percent_of_heat": 4.2}, {"branch": 2, "at": "q = (1/21, 0, 0)", "equivalent_wavevectors": 6, "frequency_cm-1": 12, "speed_km_per_s": 2.6, "lifetime_ps": 92, "percent_of_heat": 2.0}, {"branch": 3, "at": "q = (0, 0, 1/3)", "equivalent_wavevectors": 2, "frequency_cm-1": 20, "speed_km_per_s": 4.2, "lifetime_ps": 82, "percent_of_heat": 1.8}, {"branch": 1, "at": "q = (0, 1/21, 1/3)", "equivalent_wavevectors": 6, "frequency_cm-1": 17, "speed_km_per_s": 2.6, "lifetime_ps": 82, "percent_of_heat": 1.6}, {"branch": 2, "at": "q = (1/21, 0, 1/3)", "equivalent_wavevectors": 6, "frequency_cm-1": 17, "speed_km_per_s": 2.5, "lifetime_ps": 76, "percent_of_heat": 1.4}, {"branch": 1, "at": "q = (1/21, 0, 0)", "equivalent_wavevectors": 6, "frequency_cm-1": 11, "speed_km_per_s": 2.5, "lifetime_ps": 67, "percent_of_heat": 1.3}, {"branch": 1, "at": "q = (1/21, 0, 1/3)", "equivalent_wavevectors": 6, "frequency_cm-1": 15, "speed_km_per_s": 2.1, "lifetime_ps": 94, "percent_of_heat": 1.3}, {"branch": 3, "at": "q = (0, 1/21, 1/3)", "equivalent_wavevectors": 6, "frequency_cm-1": 26, "speed_km_per_s": 3.9, "lifetime_ps": 25, "percent_of_heat": 1.1}], "heat_capacity_weighted_anharmonic_linewidth_percent_of_frequency": 3.6, "cubic_forces_at_classical_thermal_displacements_percent_of_harmonic": 17, "four_phonon_percent_of_heat_carrying_phonons_scattering": 8, "tunnelling_percent_of_conductivity": 4}, "ground_state": {"method": "r²SCAN+rVV10", "program": "dft", "energy_above_hull_meV_per_atom": 0, "magnetic_order": "none"}, "notes_on_the_results": {"notes": ["The conductivity would be 10% higher without four-phonon scattering, and 4% lower in the relaxation-time approximation.", "Our own correction for the longest sound waves, which phono3py's mesh samples poorly, gives 7% of the conductivity.", "The grains' walls are taken to scatter every phonon. The conductivity in grains includes 0.13 W/(m K) of tunnelling, which was calculated again with the walls' scattering added to the modes' widths. The values by axis within one grain include tunnelling.", "Tunnelling isn't calculated again for the mean values without four-phonon scattering and with one isotope of each element, but is held at 0.13 W/(m K).", "By the fitted force constants, the lowest optical mode at Γ is 69 cm⁻¹, moving the atoms mostly perpendicular to c, with 60% of its kinetic energy on I and 38% on Sr; and the lowest mode of the waves that double the cell, at q = (0, 0, 3/2), is 44 cm⁻¹, moving the atoms mostly perpendicular to c, with 94% of its kinetic energy on Sr. A mode can be low because its atoms are heavy, so these shares needn't show which atom is held most loosely.", "A separate calculation of its harmonic spectrum, by frozen waves, found no imaginary mode at its own wavevectors."]}, "run_times": {"this_property": ["Drawing of randomly displaced supercells: 1 s on 4 vCPUs (Intel Xeon).", "r²SCAN+rVV10 single point, 100 runs: from 8 s (16 atoms, 2×2×2 k-mesh) to 26 s (28 atoms, 2×2×2 k-mesh) on 4 vCPUs (AMD EPYC), summing to 25 min.", "r²SCAN+rVV10 single point, 12 runs (32 atoms): from 8 s (2×2×2 k-mesh) to 18 s (12 k-points) on 16 vCPUs (AMD EPYC), summing to 2.6 min.", "r²SCAN DFPT permittivity and Born charges with their ground state (4 atoms, 196 k-points, further k-points of its own for the field's response): 24 s on 4 vCPUs (AMD EPYC).", "phono3py and FourPhonon, phonon Boltzmann transport with three-phonon scattering and randomly sampled four-phonon processes, after a fit of force constants to given forces (4 atoms, 3,969 three-phonon q-points): 5.9 min on 16 vCPUs (AMD EPYC).", "Together these used 4.0 vCPU-hours."]}}